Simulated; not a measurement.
{"formula": "Ti4Ir2O", "space_group": "Fd-3m", "property": "surface energy and work function", "of": {"face": "(1 0 0)", "terminations": ["Ti, with 2 Ir at 0.28 Å beneath it as cut", "4 Ti, with Ti at 0.78 Å beneath it as cut"]}, "method": {"name": "r²SCAN on a slab", "program": "dft", "known_error": "In our r²SCAN tests on four faces of Fe and Ni, work functions were 0.25 to 1.0 eV too low, and Fe's mean surface energy matched measurement; other magnets' are untested."}, "notes": ["The slab was started in the crystal's magnetic order, and no other was tried at the face.", "The surface stress is rough: in our test on one face of a metal, it went from 0.8 to 1.9 N/m with the mesh and the thickness.", "The cut breaks 29.7 Ti–Ti (3.01 to 3.11 Å), 23.7 Ti–Ir (2.57 to 3.02 Å), 5.9 Ir–Ir (2.99 Å) and 5.9 Ti–O (2.16 Å) bonds per nm², for the two new faces together.", "The slab's two sides differ, so its energy and stress are their means, and any pair of numbers is in the order of the terminations.", "The slab is bare and stoichiometric. A learned potential (PET-OMat) chose its cut and starting positions, from which r²SCAN relaxed it, with its middle held. A reconstruction may have been missed, and no other thickness was tried.", "The values leave out spin–orbit coupling."], "caution": "The crystal's structure or ground state is in some doubt; see the notes after the results.", "structure": {"origin_choice": 2, "cell": {"a": 11.614}, "sites": [["Ti", "16c", 0, 0, 0], ["Ti", "48f", 0.442, 0.125, 0.125], ["Ir", "32e", 0.2161, 0.2161, 0.2161], ["O", "16d", 0.5, 0.5, 0.5]], "relaxed_in": "r²SCAN", "starting_structure": "a guess, made by putting other elements into another crystal's structure, and relaxing or resizing it with learned potentials", "slab": {"atoms": 56, "thickness_A": 11.6, "surface_cell": {"a": 8.21, "b": 8.21, "gamma": 90.0}}}, "values": {"mean_surface_energy_J_per_m2": 2.36, "work_function_eV": [4.01, 3.72], "mean_tensile_surface_stress_averaged_over_directions_N_per_m": 1.6, "outer_atoms_move_out_from_slab_middle_A": [{"Ti": -0.27}, {"Ti": -0.25}]}, "ground_state": {"method": "r²SCAN", "program": "dft", "energy_above_hull_meV_per_atom": 0, "magnetic_order": "ferromagnetic", "kind_of_order_is_decided_in_this_method": false}, "notes_on_the_results": {"notes": ["Another cut of this face gives 2.36 J/m².", "The remaining notes are on the crystal's structure and ground state.", "The magnetic order is undecided, since the lowest states are too close to rank with confidence. DFT often gives a metal weak moments that the real one lacks, so this one's may not be real."]}, "run_times": {"this_property": ["The learned potential PET-OMat, first guess at the structure, which DFT may not use (28 atoms): 7 s on 4 vCPUs (Intel Xeon).", "The learned potential PET-OMat, screening and relaxations of candidate slabs, 3 runs (at most 96 atoms): from 42 s (1 face) to 1.8 min (4 faces) on 16 vCPUs, summing to 3.2 min.", "r²SCAN relaxation in a fixed cell, 5 runs (spin-polarised, cell with vacuum): from 2.7 min (56 atoms, 25 k-points, 6 steps) to 11 min (56 atoms, 25 k-points, 7 steps) on 16 vCPUs, summing to 36 min.", "r²SCAN single point, 11 runs (spin-polarised): from 1.7 min (56 atoms, 49 k-points, cell with vacuum) to 10 min (28 atoms, 560 k-points) on 16 vCPUs, summing to 51 min.", "Together these used 24 vCPU-hours.", "These runs were for 5 cuts of its faces together."]}}